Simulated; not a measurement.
{"formula": "Cs2AgNbS4", "space_group": "Fddd", "property": "refractive index and optical absorption", "method": {"name": "r²SCAN+rVV10 by independent particles, moved to HSE06's gap, without excitons, local fields, phonons or spin–orbit coupling", "program": "dft", "known_error": "In our tests on 54 crystals with direct gaps over 1.2 eV, it missed the refractive index measured below the gap by 3% on average, while Abbe numbers were about a quarter too high, and absorption near the edge was often only half the measured."}, "notes": ["The onsets share the error of HSE06's gap. In our tests on nine compounds of Cu with an early transition metal, HSE06 was usually too wide, by 0.3 eV on average, and in two such oxides of Ag it was within 0.25.", "Coordinates of k are in the reciprocal axes of the conventional cell.", "The remaining notes are on the crystal's structure and ground state.", "A crystal with this formula and space group has been made, but this one began from another, predicted structure, and needn't have the same arrangement of atoms.", "r²SCAN+rVV10 puts Cu's and Ag's filled d levels too high, so such a compound's gap is typically 0.6 to 1.1 eV too narrow, and can close."], "values": {"refractive_index_at_long_wavelengths": 2.17, "electronic_permittivity": 4.72, "refractive_index_at_589_nm": 2.32, "refractive_index_at_589_nm_by_polarisation": {"along a": 2.39, "along b": 2.3, "along c": 2.25}, "birefringence_at_long_wavelengths": 0.122, "birefringence_at_589_nm": 0.139, "abbe_number": 9.3, "onset_of_direct_absorption_at_1_per_μm_eV": 2.97, "onset_above_band_gap_eV": 0.18, "onset_of_direct_absorption_at_10_per_μm_eV": 3.46, "direct_absorption_at_589_nm_per_μm": 0, "efficiency_of_an_ideal_solar_cell_0.5_μm_thick_by_direct_absorption_percent": 4.6}, "structure": {"origin_choice": 2, "cell": {"a": 5.901, "b": 13.972, "c": 24.26}, "sites": [["Cs", "16g", 0.125, 0.125, 0.3005], ["Ag", "8a", 0.125, 0.125, 0.125], ["Nb", "8b", 0.125, 0.125, 0.625], ["S", "32h", 0.0942, 0.2771, 0.8207]], "relaxed_in": "r²SCAN+rVV10", "starting_structure": "a calculated one from the Alexandria database"}, "ground_state": {"method": "r²SCAN+rVV10", "program": "dft", "energy_above_hull_meV_per_atom": 12, "magnetic_order": "none"}, "notes_on_the_results": {"notes": ["Every transition is moved up by 0.64 eV, which makes the least direct gap 2.97 eV, as in HSE06. The band gap in HSE06 is 2.79 eV, and without phonons nothing is absorbed between the two.", "The transition across r²SCAN+rVV10's least direct gap, at a point near k = (0.51, 0, 0.01), is weak: its Kane energy 2|p|²/m is 0.51 eV, as a mean over polarisations (0.00 along a, 1.5 along b and 0.00 along c). The first transition at that point whose mean Kane energy is 1 eV or more lies 1.48 eV higher.", "Some polarisation reaches 1 per μm at 2.97 eV, and at 3.21 eV all of them do, a spread of 0.24 eV. By axis, it is first reached at 3.19 eV along a, 2.97 eV along b and 3.21 eV along c.", "Up to 10 eV, the mean ε₂, smoothed by 0.1 eV, has peaks of 4.3 at 3.8 eV, 4.5 at 4.6 eV, 6.6 at 5.9 eV and 3.6 at 9.3 eV.", "Sunlight (AM1.5G) offers 3.2 mA/cm² above the band gap of 2.79 eV, of which a film 500 nm thick on a mirror, with no reflection at its front, absorbs 2.0 by direct transitions. With only the radiative loss of a perfect absorber with that gap, a film's efficiency would be 4.6%.", "The remaining notes are on the crystal's structure and ground state.", "The crystal lies 12 meV per atom above another structure of this formula, a measured one (COD 4027803) in space group Fddd too but with its atoms arranged differently."]}, "run_times": {"this_property": ["HSE06 single point with band energies (16 atoms, 24 k-points, bands at 2 k-points): 30 s on 32 vCPUs (Intel Xeon).", "r²SCAN+rVV10 single point with independent-particle optics (16 atoms, 40 k-points, 171 bands, k·p interpolation between the k-points): 2.2 min on 4 vCPUs (Intel Xeon).", "r²SCAN+rVV10 single point with independent-particle optics (16 atoms, 40 k-points, 1 k-point for the optics, 41 empty bands): 47 s on 4 vCPUs (Intel Xeon).", "Together these used 28 vCPU-minutes."]}}